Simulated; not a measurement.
{"material": "amorphous Si₂₈Ge₁₀Te₆₂", "family": "selector and phase-change alloys", "design": {"base": "Te", "second": "Si", "second_percent": 28, "third": "Ge", "third_percent": 10, "fourth": null, "fourth_percent": 0}, "nominal_atomic_percent": {"Ge": 10.0, "Si": 28.0, "Te": 62.0}, "method": "One cell of this glass, which learned potentials quenched from the melt and DFT then relaxed. One cell's values scatter about the glass's. The melts were cooled under a load, which was chosen to bring six trial glasses near their measured densities. So fast a quench leaves more disorder than a real glass has, and the composition may really crystallise or unmix. VASP then calculated the cells in r²SCAN+rVV10 at one k-point, without spin. A cell counts as relaxed if no force is over 0.15 eV/Å. A learned potential proposes how the ions follow a strain or a field, and directions in which it slides are pinned. That can leave one cell's modulus a fifth too high. The moduli are Voigt's averages, an upper bound. Neighbours are counted within 0.4 Å of the sum of their covalent radii but not across four-membered rings, and their means are over the atoms. The mean bond length averages each kind of bond's median. The formation energy is from the elements' crystals and molecules, whose runs had their own cutoff and k-meshes, with no correction. The electrons' responses are plain r²SCAN's. The spectrum is of independent electrons on a finer mesh, with the empty bands raised by HSE06's shift. Tauc's line is fitted where α is 100,000 to 400,000 per cm. The index is at 1550 nm, from that spectrum alone. The index leaves out the defects' absorption, below the Tauc gap or under 0.25 eV in r²SCAN. A nearly gapless cell's index can be a fifth from the others'.", "check_against_measurements": {"summary": "Against measurements on chalcogenide films and glasses, this method's mean error, and its root-mean-square error in a change, were: density 3% low and 4% (32 cases, and 1 with no value); Young's modulus 14% low and 20% (32 cases); index 7% high and 11% (18 cases); dielectric constant κ 4% high and 24% (8 cases, and 2 with no value); Tauc gap 22% low and 29% (27 cases). Over amorphous materials of all sorts, they were 1% high and 2% for 50 bond lengths, and 1% high and 13% for 53 coordination numbers. Between like materials the Tauc gap did no better than predicting no change. There were too few cases to judge dielectric constant κ. No formation energy or thermal conductivity was compared.", "properties": {"density": {"bar": "met", "least_change_taken_as_resolved": "10%"}, "Young's modulus": {"bar": "missed, with an error in a change of 20%, against a bar of 13% and 44% for predicting no change", "least_change_taken_as_resolved": "22%"}, "refractive index": {"bar": "missed, with an error in a change of 11%, against a bar of 3.5% and 22% for predicting no change", "least_change_taken_as_resolved": "13%"}, "mean bond length": {"bar": "missed, with an error in a change of 2.7% among films, against a bar of 2% and 22% for predicting no change", "least_change_taken_as_resolved": "4%"}, "mean coordination number": {"bar": "missed, with an error in a change of 13% (15% among films), against a bar of 10% and 69% for predicting no change", "least_change_taken_as_resolved": "17%"}}, "failed": {"Tauc gap, between like materials": "an error in a change of 29%, against a bar of 9% and 24% for predicting no change"}}, "atoms_in_the_cell": {"Ge": 10, "Si": 28, "Te": 62}, "density_g_per_cm3": 4.376, "youngs_modulus_gpa": 18.606, "mean_coordination": 2.76, "mean_bond_length_angstrom": 2.547, "formation_energy_ev_per_atom": 0.012, "bulk_modulus_gpa": 12.699, "shear_modulus_gpa": 7.408, "failures": [], "structure_from_the_learned_potential": {"cubic_cell_side_angstrom": 15.241, "positions_angstrom": {"Ge": [[8.335, 6.225, 7.658], [12.208, 2.44, 7.093], [3.605, 0.643, 2.006], [4.932, 12.68, 9.786], [0.256, 10.597, 6.972], [4.292, 12.33, 0.864], [0.663, 5.052, 9.879], [12.341, 9.859, 4.714], [2.851, 7.359, 11.544], [3.171, 9.811, 11.73]], "Si": [[6.071, 13.853, 4.349], [3.859, 0.774, 11.326], [0.299, 9.711, 0.565], [2.564, 12.864, 9.23], [15.051, 1.241, 2.733], [1.279, 15.07, 1.55], [14.996, 11.144, 2.344], [7.459, 11.122, 1.843], [13.058, 0.209, 0.106], [9.449, 1.456, 5.005], [9.913, 7.618, 13.785], [8.779, 6.068, 15.167], [7.33, 14.661, 2.564], [8.831, 5.521, 11.568], [7.151, 14.263, 6.423], [12.057, 14.687, 9.709], [12.448, 11.093, 8.501], [11.329, 0.954, 12.945], [3.11, 3.727, 12.344], [0.047, 7.4, 3.183], [8.347, 2.634, 6.682], [1.873, 4.06, 2.947], [1.34, 3.604, 5.205], [8.56, 9.018, 1.632], [2.485, 5.429, 8.319], [9.444, 9.299, 7.256], [15.147, 5.26, 6.11], [2.251, 10.828, 13.685]], "Te": [[9.985, 11.099, 8.965], [6.815, 7.456, 0.664], [7.911, 4.265, 13.602], [13.855, 4.462, 8.171], [13.434, 8.839, 8.465], [6.497, 12.2, 7.736], [9.129, 13.04, 1.929], [3.689, 5.861, 13.531], [12.054, 2.492, 14.78], [2.846, 9.456, 0.498], [0.307, 7.322, 11.105], [4.288, 6.754, 9.436], [7.449, 4.754, 5.69], [7.457, 4.726, 9.654], [12.535, 11.39, 2.464], [0.319, 1.298, 5.201], [14.982, 10.565, 13.515], [3.12, 13.118, 13.741], [0.685, 3.326, 11.803], [14.172, 7.63, 0.957], [0.183, 14.94, 14.523], [8.19, 1.762, 2.817], [3.203, 3.447, 6.91], [9.55, 14.395, 10.182], [10.271, 9.705, 15.097], [3.914, 15.151, 4.496], [1.338, 7.143, 6.901], [12.95, 15.113, 2.584], [13.364, 12.598, 10.321], [0.792, 9.664, 4.182], [1.442, 12.946, 2.952], [10.1, 2.945, 8.51], [11.571, 13.925, 14.013], [9.652, 14.341, 5.931], [9.678, 10.46, 5.014], [9.067, 1.294, 11.933], [13.501, 6.19, 4.478], [5.817, 11.364, 3.808], [6.353, 11.172, 14.839], [13.222, 12.022, 6.239], [5.675, 14.932, 0.637], [9.724, 7.749, 3.504], [15.055, 3.494, 1.585], [3.631, 1.685, 13.705], [8.496, 7.981, 11.745], [13.019, 1.27, 11.109], [5.549, 10.455, 11.005], [4.445, 3.041, 10.317], [2.409, 6.5, 2.96], [11.296, 4.954, 11.265], [12.21, 6.814, 13.116], [1.75, 15.022, 10.326], [10.211, 5.351, 1.823], [11.553, 2.76, 4.6], [5.897, 14.557, 11.275], [13.109, 0.038, 7.476], [10.804, 7.195, 7.656], [7.076, 8.505, 7.534], [6.414, 1.183, 7.484], [1.986, 12.906, 6.831], [4.036, 3.228, 1.961], [1.472, 10.698, 9.979]]}}, "structure_relaxed_by_dft": {"cubic_cell_side_angstrom": 15.292, "positions_angstrom": {"Ge": [[8.371, 6.263, 7.626], [12.238, 2.411, 7.296], [3.55, 0.596, 2.125], [5.003, 12.679, 9.823], [0.166, 10.639, 6.944], [4.29, 12.389, 0.909], [0.621, 4.971, 9.82], [12.371, 9.905, 4.764], [2.795, 7.361, 11.54], [3.237, 9.797, 11.769]], "Si": [[6.135, 13.884, 4.375], [3.924, 0.753, 11.391], [0.232, 9.724, 0.529], [2.636, 12.873, 9.269], [15.08, 1.171, 2.756], [1.24, 15.022, 1.624], [14.931, 11.152, 2.302], [7.49, 11.161, 1.84], [13.083, 0.148, 0.196], [9.582, 1.437, 5.064], [9.927, 7.771, 13.731], [8.951, 6.171, 15.159], [7.335, 14.75, 2.581], [8.919, 5.554, 11.613], [7.232, 14.296, 6.431], [12.168, 14.802, 9.857], [12.45, 11.215, 8.52], [11.317, 0.971, 13.095], [3.135, 3.734, 12.321], [15.244, 7.378, 3.078], [8.439, 2.628, 6.701], [1.815, 4.055, 2.97], [1.3, 3.602, 5.219], [8.679, 9.109, 1.608], [2.43, 5.411, 8.263], [9.46, 9.352, 7.305], [15.156, 5.288, 6.055], [2.303, 10.807, 13.723]], "Te": [[9.989, 11.157, 9.018], [6.963, 7.504, 0.653], [7.99, 4.335, 13.662], [13.762, 4.679, 8.138], [13.494, 8.984, 8.497], [6.501, 12.228, 7.72], [9.106, 13.118, 1.868], [3.609, 5.877, 13.542], [12.039, 2.447, 14.979], [2.787, 9.524, 0.567], [0.25, 7.267, 11.021], [4.241, 6.642, 9.464], [7.498, 4.726, 5.688], [7.538, 4.758, 9.661], [12.47, 11.419, 2.493], [0.407, 1.248, 5.208], [15.082, 10.502, 13.464], [3.125, 13.122, 13.79], [0.726, 3.241, 11.735], [14.121, 7.644, 0.861], [0.132, 14.812, 14.657], [8.364, 1.753, 2.844], [3.209, 3.446, 6.875], [9.661, 14.575, 10.262], [10.267, 9.871, 15.023], [3.92, 15.059, 4.589], [1.322, 7.167, 6.853], [12.961, 15.112, 2.682], [13.383, 12.64, 10.401], [0.583, 9.631, 4.142], [1.402, 12.877, 2.993], [10.096, 3.145, 8.591], [11.587, 13.957, 14.089], [9.752, 14.364, 5.961], [9.691, 10.502, 5.058], [9.1, 1.412, 12.019], [13.489, 6.15, 4.401], [5.889, 11.394, 3.829], [6.3, 11.174, 14.921], [13.223, 12.136, 6.235], [5.619, 15.037, 0.693], [9.907, 7.867, 3.454], [15.11, 3.405, 1.573], [3.54, 1.71, 13.752], [8.41, 7.988, 11.724], [13.092, 1.294, 11.329], [5.613, 10.415, 10.995], [4.574, 3.002, 10.382], [2.321, 6.505, 2.85], [11.431, 4.969, 11.566], [12.233, 7.304, 12.838], [1.878, 15.082, 10.257], [10.487, 5.513, 1.7], [11.747, 2.735, 4.75], [5.945, 14.567, 11.328], [13.344, 0.116, 7.673], [10.824, 7.226, 7.668], [7.088, 8.526, 7.552], [6.528, 1.169, 7.521], [1.906, 12.969, 6.922], [3.999, 3.189, 2.125], [1.548, 10.718, 10.033]]}}, "run_times": ["melt and quench on a learned NEP in LAMMPS, and an anneal on PET-MAD-S 1.6, 6 runs (100 atoms): 767 to 1,179 s each on 4 vCPUs (AMD EPYC).", "r²SCAN+rVV10 relaxation in VASP, 6 runs (100 atoms): 454 to 1,273 s each on 16 vCPUs (AMD EPYC, Intel Xeon).", "r²SCAN response to a field in VASP, 4 runs (100 atoms): 2,066 to 5,151 s each on 16 vCPUs (AMD EPYC).", "r²SCAN+rVV10 force constants in VASP, 4 runs (100 atoms): 540 to 750 s each on 16 vCPUs (AMD EPYC).", "r²SCAN+rVV10 elastic constants in VASP, 6 runs (100 atoms): 939 to 2,079 s each on 16 vCPUs (AMD EPYC, Intel Xeon).", "HSE06 levels in VASP, 4 runs (100 atoms): 169 to 194 s each on 16 vCPUs (AMD EPYC, Intel Xeon).", "r²SCAN optical spectrum in VASP, 4 runs (100 atoms): 438 to 764 s each on 16 vCPUs (AMD EPYC, Intel Xeon)."]}